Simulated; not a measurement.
{"formula": "YPt2Ge2", "space_group": "P4/nmm", "property": "electric field gradients and quadrupole couplings", "method": {"name": "r²SCAN", "program": "dft", "known_error": "These runs use's own PAW data, which differ from the ground state's."}, "notes": ["The gradients are for atoms at rest. Vzz is the tensor's principal value of largest size. A coupling is the size of eQVzz/h, for the isotope's tabulated quadrupole moment Q (Stone, IAEA, INDC(NDS)-0833, 2021). A site's number counts its element's sites in the structure's order.", "Spin–orbit coupling is left out, which can move the gradients at and beside Pt. In our tests it moved some heavy elements' by next to nothing, and Bi's in Bi₂Se₃ by over half."], "caution": "Some of these results are doubtful; see the notes after them.", "values": {"sites": {"Y": {"Vzz_1e21_V_per_m2": 1.81, "asymmetry": 0.0}, "Pt1": {"Vzz_1e21_V_per_m2": -2.68, "asymmetry": 0.0, "Vzz_axis": "along c"}, "Pt2": {"Vzz_1e21_V_per_m2": -0.54, "asymmetry": 0.0, "Vzz_axis": "along c (towards a neighbouring Ge)"}, "Ge1": {"Vzz_1e21_V_per_m2": -5.63, "asymmetry": 0.0, "isotope": "73Ge", "quadrupole_coupling_size_MHz": 26.7, "highest_NQR_line_MHz": 4.44}, "Ge2": {"Vzz_1e21_V_per_m2": -1.78, "asymmetry": 0.0, "isotope": "73Ge", "quadrupole_coupling_size_MHz": 8.43, "highest_NQR_line_MHz": 1.4}}}, "structure": {"origin_choice": 2, "cell": {"a": 4.289, "c": 10.019}, "sites": [["Y", "2c", 0.25, 0.25, 0.2496], ["Pt", "2a", 0.75, 0.25, 0], ["Pt", "2c", 0.25, 0.25, 0.6258], ["Ge", "2b", 0.75, 0.25, 0.5], ["Ge", "2c", 0.25, 0.25, 0.8674]], "relaxed_in": "r²SCAN", "starting_structure": "a calculated one from the Open Quantum Materials Database"}, "ground_state": {"method": "r²SCAN", "program": "dft", "energy_above_hull_meV_per_atom": 16, "magnetic_order": "none"}, "notes_on_the_results": {"notes": ["At Pt2, a coarser mesh of k-points changes the gradient by 14%.", "By Löwdin's projections in the DFT code, Pt1's d orbitals hold 9.02 electrons, and dxy + dx²−y² − (dxz + dyz)/2 − dz² is 0.00, with z along the axis of Vzz; Pt2's d orbitals hold 8.95 electrons, and dxy + dx²−y² − (dxz + dyz)/2 − dz² is −0.04, with z along the axis of Vzz. These counts move charge from anions to cations, so they compare only between sites with like neighbours, and to about 0.03 electron. A positive imbalance makes Vzz more positive, but uneven p orbitals, which aren't counted, often outweigh it.", "The gradient at Pt1 and Pt2 is what is left of large parts that cancel.", "At Y, Ge1 and Ge2, a coarser mesh of k-points may change the gradient by up to a quarter, or by 0.04 × 10²¹ V/m² where it is small.", "We haven't compared a gradient at Pt1 and Pt2 with measurement, so the known error doesn't cover it.", "The remaining notes are on the crystal's structure and ground state.", "The crystal lies 16 meV per atom above another structure of this formula, one built by analogy with a form of LaPt₂Ge₂, in space group P2_1/c."]}, "run_times": {"this_property": ["r²SCAN single point with electric field gradients (10 atoms, 2,250 k-points): 2.0 min on 4 vCPUs (Intel Xeon).", "r²SCAN single point with electric field gradients on a coarser k-mesh as a check (10 atoms, 1,024 k-points): 50 s on 4 vCPUs (Intel Xeon).", "r²SCAN single point (10 atoms, 486 k-points): 24 s on 4 vCPUs (AMD EPYC).", "Together these used 13 vCPU-minutes."]}}